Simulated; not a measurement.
{"material": "P-6m2 TaN(11-20) on Imma BaAg₂(011)", "family": "joints between two conductors", "design": {"substrate": "BaAg2", "film": "TaN P-6m2", "fit": 1}, "method": "One abrupt interface between two stoichiometric slabs in vacuum, at 0 K, with the film strained to the substrate. Each crystal was relaxed beforehand in r²SCAN+rVV10 in VASP. The learned potential PET-MAD ranked its faces and endings, and with D3 chose the arrangement, and but for a ferromagnet set the film's thinning and inner displacements and each slab's far face, which DFT holds as they are. r²SCAN+rVV10 in our DFT code (PAW, 480 eV, dipole correction) relaxed up to 6 Å on each side of the interface, and the same atoms of each slab alone, for up to three pairs of endings. The values are those of the pair with the highest work of separation less what its two cuts cost in the potential.", "check_against_measurements": {"summary": "The works were compared with published values for 30 pairs. The 6 pairs of solid elements, whose values rest on estimated surface energies, were 0.27 J/m² off (root mean square), but the 24 of a metal on a carbide, nitride or boride, mostly measured as liquid drops and then raised by 28% (the median by which the solid metals' calculated surface energies exceed their liquids' measured surface tensions), were 1.3 J/m² too high on average, and their differences hardly beat predicting none (1.15 against 1.26 J/m²). The work functions of 41 faces, nearly all of elements, were 0.31 eV off, and 0.11 eV too low on average. Works between other compounds, and the distance, are unchecked. About a fifth of the library was added after this comparison: most of its magnets, ordered alloys and semimetals, every crystal of over 24 atoms, and those with Pr, Nd or a noble gas.", "properties": {"work of separation": {"bar": "missed, with an error in a change of 1.18 J/m², against a bar of 0.45 and 1.44 for predicting no change", "least_change_taken_as_resolved": "1.45 J/m²"}, "contact potential": {"bar": "missed, with an error in a change of 0.41 eV, against a bar of 0.30 and 0.82 for predicting no change", "least_change_taken_as_resolved": "0.45 eV"}}}, "warnings": ["Nothing tests whether the two crystals would react, or whether this interface could be grown. Other faces, endings or oxygen contents can give very different values."], "substrate": {"formula": "BaAg2", "space_group": "Imma", "lattice_lengths_A": [4.95, 7.989, 8.359], "face": "(011)", "cells_in_the_ending": 1, "outer_planes_before_relaxing": "BaAg, Ag at 1.1 Å, Ag at 2.3 Å", "bare_work_function_eV": 2.3}, "film": {"formula": "TaN", "space_group": "P-6m2", "lattice_lengths_A": [2.931, 2.931, 2.881], "face": "(11-20)", "cells_in_the_ending": 1, "outer_planes_before_relaxing": "TaN, TaN at 1.5 Å, TaN at 2.9 Å", "bare_work_function_eV": 4.58}, "fit": "4 cells of TaN(11-20) on 2 of BaAg₂(011), with [1-100] along [100], in 57.2 Å² and 88 atoms; the film is strained by +0.3% and −2.5% in the plane and +0.8% along its normal", "values": {"work_of_separation_J_per_m2": 1.7, "shortest_distance_across_A": 2.78, "contact_potential_eV": 2.29}, "standard_errors": {}, "definitions": {"work_of_separation_J_per_m2": "The energy to part the interface into two relaxed slabs, with the film still strained.", "shortest_distance_across_A": "The shortest distance between an atom of the substrate and one of the film.", "contact_potential_eV": "The film's work function less the substrate's, on the bare faces that join."}, "search": ["the learned potential PET-MAD, with D3's dispersion, relaxed 32 placings, and has a work of separation of 2.00 J/m² for this one", "BaAg₂ ends, before relaxing and in one cell of its face, in BaAg, Ag at 1.1 Å, Ag at 2.3 Å", "TaN ends, before relaxing and in one cell of its face, in TaN, TaN at 1.5 Å, TaN at 2.9 Å"], "other_endings": [], "bonding": "shortest distance across 2.78 Å (N–Ag, the film's atom first); contacts within 1.17 times their covalent radii and 0.7 Å of both atoms' shortest: Ta–Ag 8.7 per nm² at 2.78–3.44 Å, N–Ba 7.0 per nm² at 2.80–3.31 Å, Ta–Ba 3.5 per nm² at 3.08–3.09 Å", "structure": {"cell_A": [[4.95, 0.0, 0.0], [0.0, 11.563, 0.0], [0.0, 0.0, 35.84]], "symbols": "Ba Ag Ag Ag Ag Ba Ba Ag Ag Ag Ag Ba Ba Ag Ag Ag Ag Ba Ba Ag Ag Ag Ag Ba Ta N Ta N Ta N Ta N Ta N Ta N Ta N Ta N Ta N Ta N Ta N Ta N Ta N Ta N Ta N Ta N Ta N Ta N Ta N Ta N Ta N Ta N Ta N Ta N Ta N Ta N Ta N Ta N Ta N Ta N Ta N Ta N", "substrate_atoms": 24, "positions_from_the_learned_potential_A": [[0.0, 2.18, 7.06], [0.0, 5.67, 7.5], [2.48, 4.56, 8.12], [2.48, 2.04, 9.42], [0.0, 0.98, 10.4], [4.95, 4.42, 10.52], [2.51, 1.9, 12.97], [2.35, 5.39, 12.93], [4.75, 4.29, 13.95], [4.91, 1.98, 15.99], [2.57, 0.64, 16.02], [1.98, 4.3, 16.21], [2.48, 7.97, 7.06], [2.48, 11.45, 7.5], [0.0, 10.34, 8.12], [0.0, 7.82, 9.42], [2.48, 6.76, 10.4], [2.47, 10.2, 10.52], [4.88, 7.7, 12.84], [0.13, 11.12, 12.93], [2.67, 10.13, 13.96], [2.4, 7.46, 15.07], [4.7, 6.46, 16.23], [0.66, 9.83, 16.41], [1.18, 1.62, 28.78], [4.66, 3.06, 28.73], [3.78, 1.62, 27.42], [2.11, 3.06, 27.41], [1.29, 1.61, 25.91], [4.59, 3.06, 25.89], [3.77, 1.62, 24.44], [2.12, 3.06, 24.44], [1.29, 1.62, 22.96], [4.6, 3.06, 22.97], [3.77, 1.61, 21.49], [2.13, 3.06, 21.52], [1.31, 1.62, 20.0], [4.61, 3.04, 20.0], [3.68, 1.61, 18.56], [2.25, 3.07, 18.7], [1.18, 4.51, 28.78], [4.66, 5.95, 28.73], [3.78, 4.51, 27.42], [2.11, 5.95, 27.41], [1.29, 4.51, 25.91], [4.59, 5.95, 25.89], [3.77, 4.51, 24.44], [2.12, 5.95, 24.44], [1.3, 4.51, 22.96], [4.6, 5.95, 22.97], [3.78, 4.5, 21.5], [2.12, 5.95, 21.52], [1.34, 4.5, 19.98], [4.59, 5.97, 20.01], [3.79, 4.51, 18.65], [2.22, 5.91, 18.69], [1.18, 7.4, 28.78], [4.66, 8.84, 28.73], [3.78, 7.4, 27.42], [2.11, 8.84, 27.41], [1.29, 7.4, 25.91], [4.59, 8.84, 25.89], [3.77, 7.4, 24.44], [2.12, 8.84, 24.44], [1.29, 7.4, 22.96], [4.59, 8.84, 22.97], [3.76, 7.4, 21.49], [2.1, 8.84, 21.52], [1.28, 7.39, 19.98], [4.54, 8.82, 20.0], [3.64, 7.39, 18.57], [2.14, 8.84, 18.68], [1.18, 10.29, 28.78], [4.66, 0.17, 28.73], [3.78, 10.29, 27.42], [2.11, 0.17, 27.41], [1.29, 10.29, 25.91], [4.59, 0.17, 25.89], [3.77, 10.29, 24.44], [2.12, 0.17, 24.44], [1.29, 10.29, 22.96], [4.59, 0.17, 22.97], [3.75, 10.29, 21.51], [2.1, 0.17, 21.52], [1.26, 10.29, 20.01], [4.56, 0.18, 19.99], [3.61, 10.29, 18.66], [2.14, 0.18, 18.7]], "relaxed_positions_A": [[0.0, 2.18, 7.06], [0.0, 5.67, 7.5], [2.48, 4.56, 8.12], [2.48, 2.04, 9.42], [0.0, 0.98, 10.4], [4.95, 4.42, 10.52], [2.52, 1.89, 12.94], [2.36, 5.39, 12.91], [4.74, 4.3, 13.93], [4.97, 1.87, 15.87], [2.59, 0.65, 16.01], [1.99, 4.25, 16.17], [2.48, 7.97, 7.06], [2.48, 11.45, 7.5], [0.0, 10.34, 8.12], [0.0, 7.82, 9.42], [2.48, 6.76, 10.4], [2.47, 10.2, 10.52], [4.92, 7.7, 12.85], [0.15, 11.12, 12.96], [2.69, 10.12, 13.95], [2.43, 7.43, 15.1], [4.75, 6.46, 16.23], [0.71, 9.83, 16.42], [1.16, 1.63, 28.81], [4.64, 3.07, 28.76], [3.76, 1.63, 27.46], [2.09, 3.07, 27.44], [1.27, 1.63, 25.94], [4.56, 3.07, 25.93], [3.74, 1.63, 24.48], [2.1, 3.07, 24.48], [1.28, 1.63, 22.99], [4.58, 3.07, 23.0], [3.76, 1.63, 21.52], [2.1, 3.06, 21.53], [1.29, 1.63, 20.01], [4.61, 3.06, 20.04], [3.68, 1.62, 18.56], [2.25, 3.09, 18.71], [1.16, 4.52, 28.81], [4.64, 5.96, 28.76], [3.76, 4.52, 27.46], [2.09, 5.96, 27.44], [1.27, 4.52, 25.94], [4.56, 5.96, 25.93], [3.74, 4.52, 24.48], [2.1, 5.96, 24.48], [1.28, 4.52, 23.0], [4.57, 5.96, 23.0], [3.77, 4.52, 21.53], [2.09, 5.96, 21.53], [1.33, 4.51, 20.02], [4.6, 5.98, 20.05], [3.78, 4.53, 18.67], [2.22, 5.92, 18.7], [1.16, 7.41, 28.81], [4.64, 8.85, 28.76], [3.76, 7.41, 27.46], [2.09, 8.85, 27.44], [1.27, 7.41, 25.94], [4.56, 8.85, 25.93], [3.74, 7.41, 24.48], [2.1, 8.85, 24.48], [1.27, 7.41, 22.99], [4.57, 8.85, 23.0], [3.75, 7.41, 21.52], [2.07, 8.85, 21.53], [1.27, 7.41, 20.01], [4.55, 8.84, 20.04], [3.64, 7.41, 18.59], [2.13, 8.85, 18.69], [1.16, 10.3, 28.81], [4.64, 0.18, 28.76], [3.76, 10.3, 27.46], [2.09, 0.18, 27.44], [1.27, 10.3, 25.94], [4.56, 0.18, 25.93], [3.74, 10.3, 24.48], [2.1, 0.18, 24.48], [1.27, 10.3, 23.0], [4.57, 0.18, 23.0], [3.73, 10.3, 21.54], [2.08, 0.19, 21.53], [1.25, 10.3, 20.03], [4.57, 0.2, 20.04], [3.61, 10.3, 18.68], [2.14, 0.18, 18.71]], "largest_force_eV_per_A": 0.058}, "run_times": ["structure search with the learned potential PET-MAD and D3 (88 atoms): 106 s on 16 vCPUs (AMD EPYC).", "r²SCAN+rVV10 relaxation of a slab in our DFT code, 2 runs (64 to 88 atoms): 46 to 161 s each on 16 vCPUs (AMD EPYC).", "r²SCAN+rVV10 single point of a slab in our DFT code, 2 runs (64 to 88 atoms): 74 to 176 s each on 16 vCPUs (AMD EPYC).", "r²SCAN+rVV10 relaxation of a slab in our DFT code (24 atoms): 32 s on 16 vCPUs (AMD EPYC).", "r²SCAN+rVV10 single point of a slab in our DFT code (24 atoms): 100 s on 16 vCPUs (AMD EPYC)."]}